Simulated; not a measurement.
{"property": "how strain changes a point defect's energies", "host": "C54 TiSi2", "formula": "TiSi2", "defect": "Mo on a site of Ti", "symbol": "Mo_Ti", "method": "Plane-wave PAW DFT, in a supercell of 96 sites with 4×4×4 k-points, Methfessel–Paxton smearing of 0.2 eV and the defect's own symmetry, at 0 K and without vibrations, dispersion or spin–orbit coupling. It started on that site and was rattled and relaxed, and no other site was searched. PBEsol relaxed the atoms to 0.005 eV/Å without strain, and to 0.01 at each strain of the series. r²SCAN and RPBE each moved the atoms again, without strain. Each method has its own lattice and elastic constants, and its cutoff's middle is 390 eV in PBEsol, 450 eV in r²SCAN and 390 eV in RPBE. Each relaxed cell was searched for lower electronic states of that symmetry. A strained one starts from the unstrained structure and magnetic order, so another form may come lower under strain. Dipoles come from the stress less the perfect supercell's, averaged over the defect's own symmetry.", "known_error": "On about 4×4×4 k-points the main method (PBEsol, or RPBE in Fe, Co and Ni) missed 63 measured volumes of solutes and vacancies in elemental metals by just over 25% of their mean size on average, with every clear sign right, which narrowly fails a mark that was set beforehand. It was worst in iron and for both vacancies that were checked, whose contractions came out about twice the measured ones. No compound was checked. The series' departures from straight lines depend on the k-mesh, and are unsure.", "definitions": "Strain and stress are positive in tension. The conventional cell's a lies along x and its b in the plane of x and y, and tensors are listed as xx, yy, zz, yz, xz and xy. The elastic dipole is minus the formation energy's slope in the strain, with the atoms' chemical potentials fixed. The relaxation volume is that energy's slope in the pressure, where 1 Å³ is 6.24 meV/GPa. It's the crystal's change of volume at a fixed number of sites. An atom's listed neighbours are only its nearest, and may leave out bonds that are over about a tenth longer. Under biaxial strain the crystal is a film on the named plane with a free face, and under uniaxial stress a bar along the named direction with free sides, both by linear elasticity.", "notes": ["In this host the slopes under biaxial strain or uniaxial stress may depend on the k-mesh. In three of eight repeats on a finer k-mesh in non-cubic metals, a single defect's slope under biaxial strain or uniaxial stress moved by 12 to 17%, while its volume held."], "host_crystal": {"space_group": "Fddd", "a_b_c_Å": {"PBEsol": [4.761, 8.179, 8.499], "r²SCAN": [4.779, 8.228, 8.52], "RPBE": [4.836, 8.321, 8.611]}, "volume_per_atom_Å3": {"PBEsol": 13.79, "r²SCAN": 13.96, "RPBE": 14.44}, "bulk_modulus_GPa": {"PBEsol": 151, "r²SCAN": 147, "RPBE": 133}, "elastic_constants_in_PBEsol_GPa": {"C11": 336, "C12": 31, "C13": 87, "C22": 338, "C23": 27, "C33": 428, "C44": 76, "C55": 111, "C66": 124}}, "structure_in_PBEsol": {"point_group_within_0.04_Å": "222", "in_words": "One Mo has 4 Si at 2.54 Å and 6 Si at 2.74 Å, and lies on a site of Ti, which in the perfect crystal has 10 neighbours at a mean 2.66 Å.", "nearest_atoms_Å": ["Mo 0.00 0.00 0.00", "Si -1.20 0.73 -2.12", "Si 1.20 0.73 2.12", "Si -1.20 -0.73 2.12", "Si 1.20 -0.73 -2.12", "Si -2.39 -1.34 -0.01", "Si -2.39 1.34 0.01", "Si 2.39 -1.34 0.01", "Si 2.39 1.34 -0.01", "Si 0.00 -2.74 0.00", "Si 0.00 2.74 0.00"]}, "Bader_charges_and_volumes_in_PBEsol": "Mo +0.09 e and 15.5 Å³; the perfect host's Si -0.54 e and 15.6 Å³; the perfect host's Ti +1.08 e and 10.2 Å³", "elastic_dipole_eV": {"PBEsol": [-2.4, -2.3, -2.8, 0.0, 0.0, 0.0], "r²SCAN": [-2.6, -2.4, -3.1, 0.0, 0.0, 0.0], "RPBE": [-2.6, -2.3, -3.1, 0.0, 0.0, 0.0]}, "relaxation_volume_Å3": {"PBEsol": -2.6, "r²SCAN": -2.9, "RPBE": -3.1}, "slopes_of_the_formation_energy": {"meV_per_%_of_biaxial_strain": {"(0 0 1)": {"PBEsol": 40, "r²SCAN": 42, "RPBE": 41}}, "meV_per_%_of_strain_under_uniaxial_stress": {"[1 0 0]": {"PBEsol": 17, "r²SCAN": 19, "RPBE": 19}}}, "agreement_of_the_methods": "Each of the defect's volumes and slopes has 3 methods. Of the 3 that aren't close to zero, they agree on every sign, and their range is a median 12% of the largest size.", "series_in_PBEsol": {"hydrostatic_pressure": {"volume_change_%": [-1.5, 0.0, 1.5], "pressure_GPa": [2.35, 0.0, -2.19], "defect": {"change_in_formation_energy_meV": [-36, 0, 38], "mean_distance_from_Mo_to_its_10_nearest_Si_Å": [2.65, 2.663, 2.675]}}, "biaxial_strain_on_(0 0 1)": {"strain_%": [-2.0, -1.0, 0.0, 1.0, 2.0], "stress_GPa": [-7.89, -3.73, 0.0, 3.33, 6.28], "volume_change_per_unit_strain": 1.73, "defect": {"change_in_formation_energy_meV": [-86, -42, 0, 38, 76], "mean_distance_from_Mo_to_its_10_nearest_Si_Å": [2.63, 2.646, 2.663, 2.679, 2.695]}}, "uniaxial_stress_along_[1 0 0]": {"strain_%": [-1.0, 0.0, 1.0], "stress_GPa": [-3.27, 0.0, 3.06], "volume_change_per_unit_strain": 0.73, "defect": {"change_in_formation_energy_meV": [-17, 0, 17], "mean_distance_from_Mo_to_its_10_nearest_Si_Å": [2.654, 2.663, 2.671]}}}, "run_times": ["PBEsol relaxation, in the DFT code (96 atoms): 19 s on 32 vCPUs (AMD EPYC).", "PBEsol relaxation and search for lower states of the perfect supercell, in the DFT code (96 atoms): 91 s on 32 vCPUs (AMD EPYC).", "PBEsol relaxation and search for lower states, in the DFT code (96 atoms): 254 s on 32 vCPUs (AMD EPYC).", "PBEsol relaxations and searches for lower states under strain of the perfect supercell, in the DFT code, 3 runs (96 atoms): 197 to 378 s each on 32 vCPUs (AMD EPYC).", "PBEsol relaxations and searches for lower states under strain, in the DFT code, 3 runs (96 atoms): 534 to 931 s each on 32 vCPUs (AMD EPYC).", "r²SCAN relaxation and search for lower states of the perfect supercell, in the DFT code (96 atoms): 160 s on 32 vCPUs (AMD EPYC).", "r²SCAN relaxation and search for lower states, in the DFT code (96 atoms): 456 s on 32 vCPUs (AMD EPYC).", "RPBE relaxation and search for lower states of the perfect supercell, in the DFT code (96 atoms): 89 s on 32 vCPUs (AMD EPYC).", "RPBE relaxation and search for lower states, in the DFT code (96 atoms): 295 s on 32 vCPUs (AMD EPYC)."]}